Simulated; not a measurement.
{"formula": "CuGeO3", "space_group": "Pmma", "property": "infrared spectrum", "method": {"name": "PBEsol+U (U = 7 eV on Cu), from the harmonic vibrations at Γ and the Born charges", "program": "our DFT code", "known_error": "In our tests of r²SCAN on 200 measured infrared and Raman lines of 41 crystals, half of the frequencies were within 1.6% and nine in ten within 7%, soft ones worst, but no intensity was compared with a measurement; none of those tests was in PBEsol+U."}, "notes": ["The lines are at their harmonic, transverse frequencies. Stability away from Γ wasn't calculated. Only some are described one by one, mostly the strongest. Intensities are areas, averaged over directions and for a mole of the formula as it's written. A relative one has the largest as 100, and is null where symmetry forbids the line. Brackets give the direction of the field that is absorbed. Only the main shares of the kinetic energy are given. A line with no motion named may still stretch bonds.", "The remaining notes are on the crystal's structure and ground state.", "Without a U, the gap in r²SCAN+rVV10 of a compound with moments on an open d shell can be several times too narrow.", "r²SCAN+rVV10 can choose the wrong magnetic order, or give one to a crystal that really has none."], "caution": "Some of these results are doubtful; see the notes after them.", "values": {"infrared_active_lines": 13, "strongest_line_cm-1": 523, "its_intensity_km_per_mol": 639, "total_intensity_km_per_mol": 2480, "highest_polar_longitudinal_frequency_cm-1": 833, "lines": [{"frequency_cm-1": 33, "symmetry": "B3u (∥ a)", "relative_intensity": 0, "raman_active": false, "kinetic_energy": "Cu 63%, O 29%"}, {"frequency_cm-1": 269, "symmetry": "B3u (∥ a)", "relative_intensity": 15, "raman_active": false, "kinetic_energy": "O 75%, Cu 23%"}, {"frequency_cm-1": 307, "symmetry": "B1u (∥ c)", "relative_intensity": 18, "raman_active": false, "kinetic_energy": "Cu 56%, O 39%"}, {"frequency_cm-1": 355, "symmetry": "B3u (∥ a)", "relative_intensity": 14, "raman_active": false, "kinetic_energy": "Cu 38%, Ge 36%, O 26%"}, {"frequency_cm-1": 523, "symmetry": "B2u (∥ b)", "relative_intensity": 100, "raman_active": false, "kinetic_energy": "O 73%, Cu 25%"}, {"frequency_cm-1": 581, "symmetry": "B1u (∥ c)", "relative_intensity": 25, "raman_active": false, "kinetic_energy": "O 79%, Ge 20%", "motion": "stretches Ge–O"}, {"frequency_cm-1": 686, "symmetry": "B2u (∥ b)", "relative_intensity": 62, "raman_active": false, "kinetic_energy": "O 86%", "motion": "stretches Ge–O"}, {"frequency_cm-1": 729, "symmetry": "B3u (∥ a)", "relative_intensity": 91, "raman_active": false, "kinetic_energy": "O 86%", "motion": "stretches Ge–O"}, {"frequency_cm-1": 791, "symmetry": "B1u (∥ c)", "relative_intensity": 40, "raman_active": false, "kinetic_energy": "O 90%", "motion": "stretches Ge–O"}, {"frequency_cm-1": 837, "symmetry": "B2g", "relative_intensity": null, "raman_active": true, "kinetic_energy": "O 86%", "motion": "stretches Ge–O"}], "all_absorbing_lines_cm-1": [33, 113, 155, 192, 269, 277, 307, 355, 523, 581, 686, 729, 791], "their_relative_intensities": [0, 1, 1, 13, 15, 9, 18, 14, 100, 25, 62, 91, 40]}, "structure": {"cell": {"a": 8.23, "b": 2.947, "c": 4.819}, "sites": [["Cu", "2a", 0, 0, 0], ["Ge", "2f", 0.25, 0.5, 0.4337], ["O", "2e", 0.25, 0, 0.6403], ["O", "4j", 0.0776, 0.5, 0.2222]], "relaxed_in": "r²SCAN+rVV10", "starting_structure": "a measured one from the Crystallography Open Database"}, "measured": ["The measured highest Raman-active phonon that isn't an LO mode is 880 cm⁻¹, at room temperature, by Raman spectroscopy, on a powder (Meibohm et al., arXiv:0903.3901, 2009).", "A measured frequency includes anharmonicity, which a harmonic one leaves out, and a mode that the measurement doesn't see can lie higher."], "ground_state": {"method": "r²SCAN+rVV10", "program": "our DFT code", "energy_above_hull_meV_per_atom": 61, "magnetic_order": "antiferromagnetic"}, "notes_on_the_results": {"notes": ["Perturbation theory here doesn't take r²SCAN+rVV10 with spin, so the crystal was relaxed again in PBEsol+U, with a U of 7 eV on Cu. These results are for that crystal, and the structure that is given is the one from which it began. The new cell is 3.2% larger, and its gap on the k-mesh is 2.11 eV.", "By symmetry, the optical modes are 4Ag + B1g + 4B2g + 3B3g, seen in Raman spectra alone; 5B1u + 3B2u + 5B3u, seen in infrared spectra alone; and 2Au, seen in neither.", "The second strongest line, at 729 cm⁻¹, is 91% as strong as the strongest, so a small error could make them change places.", "The Born charges, as means over directions and each element's atoms, are 1.90 for Cu, 3.35 for Ge and −1.75 for O.", "The remaining notes are on the crystal's structure and ground state.", "An estimate puts this formula's other structure higher. It rests on a stored DFT result in VASP's r²SCAN+rVV10, shifted by a fit to the scale of our DFT code's r²SCAN+rVV10. Only the shift depends on a structure that a learned potential relaxed."]}, "run_times": {"this_property": ["Our DFT code, PBEsol+U single point, 4 runs (20 atoms, spin-polarised): from 10 s (24 k-points, light settings) to 36 s (54 k-points) on 4 vCPUs, summing to 75 s.", "Our DFT code, PBEsol+U search for the lowest filling of the orbitals, 2 runs (20 atoms, 12 k-points, spin-polarised, light settings): 7 to 9 s each on 4 vCPUs.", "Our DFT code, PBEsol+U relaxation, 2 runs (20 atoms, spin-polarised): 41 s (180 k-points, 2 steps) and 2.3 min (54 k-points, 11 steps) on 16 vCPUs (Intel Xeon).", "Our DFT code, PBEsol+U single point with band energies, 3 runs (20 atoms, 180 k-points, spin-polarised): from 9 s (bands at 6 k-points) to 19 s (bands at 22 k-points) on 16 vCPUs (AMD EPYC), summing to 44 s.", "Our DFT code, PBEsol+U DFPT Γ-point phonons, permittivity and Born charges with their ground state (20 atoms, 72 k-points, 288-point k-mesh for the field's response in a reduced basis, spin-polarised): 13 min on 16 vCPUs (AMD EPYC).", "Together these used 4.4 vCPU-hours."]}}